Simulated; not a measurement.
{"formula": "NaMnPO4", "space_group": "Pnma", "property": "magnetic ordering temperature, exchange couplings and magnons", "method": {"name": "r²SCAN+U (U = 1.7 eV on Mn) fit to collinear orders' energies, with a classical Monte Carlo", "program": "The DFT code and UppASD 6.0.2", "known_error": "On oxides and fluorides with a U it was mostly too low, and came within a quarter of the measured ordering temperature for 7 of 9 in our first test but only 1 of 11 in a second, where it gave 0.1 to 2 times the measured one, and it was far too high for a ferromagnetic iodide."}, "notes": ["The couplings are from the energies of collinear orders, with the relaxed crystal held. 15 runs were made, in cells of up to 56 atoms. The k-meshes have 16 to 36 points.", "The magnons are from linear spin-wave theory without anisotropy.", "The Curie–Weiss temperature is much rougher than an ordering temperature, and can have the wrong sign where couplings compete.", "A coupling's neighbours are the number of such pairs that an atom of its first site has, on average.", "With the same couplings, quantum spins S would have mean-field and Curie–Weiss temperatures (S + 1)/S times as large as these classical ones.", "With a U the couplings and magnons may still be too strong. Classical spins order too low, which can hide that in the temperature.", "The remaining notes are on the crystal's structure and ground state.", "A real form can lie above another if it is made at high pressure or temperature. DFT can also misrank two forms, as r²SCAN puts rutile above anatase, and hcp Co above bcc.", "In our tests on oxides of divalent Mn or Ni, the gap in r²SCAN with a U was mostly too narrow, by up to 1.8 eV.", "r²SCAN+U can choose the wrong magnetic order, or give one to a crystal that really has none."], "caution": "The crystal's structure or ground state is in some doubt; see the notes after the results.", "values": {"neel_temperature_K": 16, "mean_field_temperature_K": 21, "curie_weiss_temperature_K": -20, "model_keeps_the_order": true, "magnon_bandwidth_meV": 2.2, "fastest_magnon_speed_km_per_s": 1.1, "slowest_magnon_speed_km_per_s": 0.78, "mean_spins_with_what_they_induce_μB": {"Mn": 5.0}, "chief_couplings": [{"pair": "Mn–Mn", "distance_Å": 3.44, "neighbours": 2, "spins": "opposed", "J_meV": -1.22}, {"pair": "Mn–Mn", "distance_Å": 5.1, "neighbours": 2, "spins": "parallel", "J_meV": 0.09}, {"pair": "Mn–Mn", "distance_Å": 5.22, "neighbours": 4, "spins": "parallel", "J_meV": -0.02}, {"pair": "Mn–Mn", "distance_Å": 6.15, "neighbours": 4, "spins": "opposed", "J_meV": -0.31}, {"pair": "Mn–Mn", "distance_Å": 6.25, "neighbours": 4, "spins": "opposed", "J_meV": -0.37}, {"pair": "Mn–Mn", "distance_Å": 6.25, "neighbours": 4, "spins": "opposed", "J_meV": -0.03}]}, "structure": {"cell": {"a": 9.11, "b": 6.889, "c": 5.097}, "sites": [["Na", "4c", 0.1484, 0.25, 0.4748], ["Mn", "4a", 0, 0, 0], ["P", "4c", 0.3235, 0.25, 0.973], ["O", "4c", 0.1522, 0.25, 0.9582], ["O", "4c", 0.3789, 0.25, 0.2605], ["O", "8d", 0.1214, 0.5679, 0.3317]], "relaxed_in": "r²SCAN+U (U = 1.7 eV on Mn)", "starting_structure": "a measured one from the Crystallography Open Database"}, "ground_state": {"method": "r²SCAN+U", "program": "dft", "energy_above_hull_meV_per_atom": 9, "magnetic_order": "antiferromagnetic"}, "notes_on_the_results": {"notes": ["They are fitted to E = −Σ J e·e over pairs of unit vectors, so a positive J favours parallel spins. There are 7 couplings, out to 6.9 Å, which take in those of longer bonds. Of the couplings, 1 is too small to tell from none, and taken as none. The fit misses the energies by 0.01 meV per spin, where those energies span 5.3 meV per spin.", "All of one atom's couplings add up to: Mn +5.36 meV. In such a sum each counts as positive where it favours this order. In the model, parallel spins lie 5.3 meV per spin above this order, with the structure held.", "In the model this order is stable against every small turn, so no spiral, canting or other order lies lower.", "The remaining notes are on the crystal's structure and ground state.", "The crystal lies 9 meV per atom above another structure of this formula, one from the Materials Project in space group Pnma too but with its atoms arranged differently."]}, "run_times": {"this_property": ["r²SCAN+U single point, 14 runs (spin-polarised): from 11 s (28 atoms, 36 k-points) to 29 s (56 atoms, 16 k-points) on 16 vCPUs (AMD EPYC), summing to 4.7 min.", "r²SCAN+U single point (28 atoms, 36 k-points, spin-polarised): 31 s on 4 vCPUs (AMD EPYC).", "UppASD, classical Heisenberg Monte Carlo temperature scan with the model's ground state and spin waves (4 spins and 40 couplings per cell, supercells of some thousands of spins): 18 s on 16 vCPUs (Intel Xeon).", "Together these used 82 vCPU-minutes."]}}